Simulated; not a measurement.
{"material": "amorphous SiO₂/largely crystalline HfO₂ with an oxide layer of 75% Y and 25% Ga", "family": "dipole layers between amorphous silica and largely crystalline hafnia", "design": {"dopant": "Ga", "codopant": "Y", "share": 75}, "added_cations_1e14_per_cm2": {"Ga": 1.81, "Y": 5.44}, "method": "Learned potentials made this structure. NEP89 quenched the two films, and PET-MAD relaxed them, and then, with every mass set to 25 u, melted the middle of the stack at 5000 K, held it at 3200 K for 4.5 ps, cooled it to 1400 K in 9 ps and then to 100 K, and relaxed it. r²SCAN at 500 eV (PAW, Γ point, dipole correction) then relaxed it for up to 12 steps, towards 0.12 eV/Å. Atoms tagged 0 stayed where the potentials put them, and those tagged 2 moved as one body. The undoped stacks' and crystalline oxides' values were calculated beforehand in the DFT code, with the same PAW files. A threshold shift is the vacuum step of a blank, which is the same stack with a layer of HfO₂, less this stack's.", "check_against_measurements": "This method missed its check: for six elements, differences between mean shifts were 0.32 V off, where 0.25 was allowed and predicting no change gives 0.44. That supports a large change's direction, and not its size. The other quantities are unchecked. No measured shift was compared for Ga. Measured with Y alone, in other stacks: −0.14 V for 0.1 nm of its oxide, and −0.22 V for 0.7 nm (Zheng et al., IEEE Transactions on Electron Devices, 2022).", "limits": "There is no silicon channel, gate metal or fixed charge, and the layer was put at the interface by hand. The potentials have no explicit long-range electrostatics. PET-MAD's energies favour large dipoles more than r²SCAN's do, so it probably exaggerates differences between layers. The slab's free faces can set its gap. The melt's height is fixed by an assumed volume for each oxide, which the added thickness mostly repeats.", "note": "This is one small glass. Its step scatters from glass to glass by 0.6 to 1.2 V, depending on the layer, so only the mean of many is a prediction. A state's shares are as the DFT code divides it among the atoms, and another division would give other shares.", "zero_of_the_shifts": "The blank only adds HfO₂ to HfO₂, which should shift nothing, yet its vacuum step lies 0.26 ± 0.05 V from that of the stack with no layer, for an unknown cause. So the zero of these shifts is unsure by about that much, and those from the blank were mostly more negative than the measured ones. This layer's mean shift is negative from the blank and positive from the stack with no layer, so the calculation doesn't show which way it moves a threshold.", "threshold_shift_of_all_cells_V": {"mean": -0.229, "standard_error": 0.067, "cells": 128, "mean_from_the_stack_with_no_layer": 0.036}, "r2SCAN": {"vacuum_step_hafnia_less_silica_eV": -1.682, "slab_gap_eV": 3.865, "highest_filled_state_shares": {"O": 0.95, "Si": 0.02, "Hf": 0.0, "Y": 0.03, "Ga": 0.0}, "lowest_empty_state_shares": {"O": 0.44, "Si": 0.0, "Hf": 0.54, "Y": 0.0, "Ga": 0.02}, "threshold_shift_V": -0.704, "largest_force_left_eV_per_angstrom": 0.272, "dopants": {"Ga": {"effective_coordination_number": 3.92, "oxygen_bond_angstrom": 1.856, "share_of_its_oxygens_on_Si": 0.12, "share_of_its_oxygens_on_Hf": 0.75}, "Y": {"effective_coordination_number": 5.3, "oxygen_bond_angstrom": 2.276, "share_of_its_oxygens_on_Si": 0.66, "share_of_its_oxygens_on_Hf": 0.34}}, "Si_O_Si_bridges": 40, "oxygens_on_one_Si": 16, "O_O_bonds": 0}, "structure_from_the_learned_potentials": {"cell_angstrom": [10.5, 10.5, 29.0], "elements": "O Si Si Si O O O Si O O O Si Si O Si O Si Si Si O Si O O Si O O O Si Si O O O O O Si O O Si O O Si O O O O Si O O Si O O O O Si O Si O O O Si Si O O Si O O O O O O O O Hf O O Hf O O O O Hf O O Hf Hf O Hf O O O Hf O Hf O O O O O Hf O Hf O O O Hf O O Hf O O Hf Hf O O Hf O O O O Hf Hf O O O O Hf O Hf O O Hf O O O Hf O O O Hf O Hf O O Hf O Y O O O Ga Y O Y Y O O Y Ga O O O O Y O", "tags": "11100011111001000110111001011001110001011000001100101011000001110010000121212211121221122211111221212111221211112122221122111122221211222222112111111111111111111111", "positions_angstrom": [[3.599, 5.499, 12.185], [4.082, 4.026, 11.504], [6.42, 7.35, 9.17], [1.159, 3.825, 5.979], [6.919, 7.622, 5.995], [6.469, 1.469, 6.216], [10.266, 4.242, 9.993], [9.109, 3.579, 10.97], [5.341, 1.015, 13.155], [7.636, 0.806, 14.436], [5.42, 8.337, 9.94], [8.874, 3.632, 6.305], [10.361, 4.846, 8.48], [5.243, 0.544, 15.743], [3.841, 4.795, 5.783], [1.033, 4.197, 7.566], [7.846, 0.888, 6.894], [8.098, 1.241, 9.918], [4.008, 9.131, 10.037], [4.77, 3.497, 5.384], [8.242, 6.441, 11.484], [9.581, 0.6, 10.209], [4.467, 10.285, 11.182], [8.081, 8.376, 6.879], [1.217, 0.791, 8.216], [8.446, 4.83, 11.804], [1.856, 8.238, 7.397], [6.092, 1.354, 14.629], [0.484, 0.014, 9.469], [8.982, 2.022, 6.598], [10.392, 9.069, 8.849], [4.988, 7.521, 13.561], [7.364, 8.287, 14.965], [9.595, 7.234, 11.343], [2.26, 1.358, 7.113], [3.602, 4.779, 7.382], [3.718, 9.927, 8.607], [0.979, 1.006, 15.037], [2.317, 4.683, 5.191], [8.106, 2.849, 9.899], [3.871, 6.279, 13.646], [7.567, 8.204, 8.438], [1.594, 2.268, 5.965], [10.159, 4.002, 5.353], [4.715, 6.122, 5.462], [6.066, 3.047, 6.267], [7.348, 6.739, 12.851], [7.084, 0.687, 11.06], [0.318, 7.854, 7.872], [0.245, 6.421, 8.646], [2.833, 8.199, 10.539], [8.157, 9.908, 6.338], [4.531, 5.287, 14.747], [4.162, 3.597, 8.325], [9.342, 2.505, 12.113], [6.541, 7.973, 13.603], [7.372, 3.883, 5.743], [3.384, 2.216, 7.926], [7.768, 0.681, 8.479], [3.17, 9.232, 7.23], [5.41, 7.195, 6.471], [4.02, 4.085, 9.844], [7.192, 6.434, 10.24], [5.899, 0.049, 11.969], [5.585, 6.609, 7.986], [2.811, 0.039, 6.337], [5.602, 3.869, 11.965], [9.612, 7.793, 6.752], [8.996, 4.578, 7.627], [4.389, 8.449, 6.539], [5.712, 3.369, 7.839], [6.636, 9.252, 12.59], [4.21, 10.467, 23.381], [9.496, 5.216, 19.416], [5.682, 10.468, 21.996], [0.579, 8.768, 18.059], [2.917, 8.725, 23.753], [8.202, 6.967, 21.801], [4.477, 6.451, 18.49], [4.329, 1.687, 20.03], [5.724, 1.728, 18.536], [8.205, 3.468, 21.802], [0.981, 9.239, 13.056], [4.21, 3.468, 23.383], [6.794, 5.221, 22.287], [2.429, 7.037, 13.799], [8.899, 6.612, 15.778], [5.677, 6.969, 21.993], [0.111, 1.717, 23.804], [0.11, 8.719, 23.806], [3.015, 3.339, 19.625], [4.35, 3.308, 18.084], [5.561, 8.208, 18.363], [1.776, 8.712, 16.279], [9.924, 5.252, 16.692], [2.956, 10.469, 21.795], [5.358, 8.717, 23.809], [1.313, 6.825, 18.374], [9.462, 3.468, 23.384], [4.681, 8.404, 16.606], [1.543, 5.222, 22.282], [7.164, 7.002, 17.986], [0.828, 1.641, 13.551], [1.795, 1.649, 20.058], [1.547, 1.72, 22.28], [0.426, 6.971, 21.991], [7.02, 1.698, 20.142], [6.797, 1.718, 22.289], [7.013, 8.727, 20.076], [9.477, 2.01, 19.427], [3.228, 10.418, 19.745], [0.617, 1.659, 18.279], [5.682, 3.469, 21.996], [7.269, 5.445, 15.484], [1.546, 8.72, 22.279], [0.431, 10.47, 21.99], [0.108, 5.219, 23.806], [5.355, 5.219, 23.809], [2.31, 5.169, 20.217], [8.164, 3.597, 19.65], [9.46, 6.969, 23.383], [8.208, 10.462, 21.803], [1.357, 3.597, 18.403], [9.521, 8.187, 16.888], [4.241, 8.622, 19.871], [8.434, 10.417, 19.582], [2.954, 3.47, 21.799], [9.464, 10.466, 23.382], [8.168, 5.221, 23.757], [8.171, 1.72, 23.758], [8.261, 6.939, 19.668], [2.914, 5.224, 23.752], [2.526, 0.426, 14.901], [7.059, 5.254, 20.228], [6.795, 8.718, 22.286], [2.95, 6.978, 21.797], [0.429, 3.471, 21.991], [2.918, 1.721, 23.752], [4.207, 6.97, 23.381], [5.358, 1.718, 23.809], [2.918, 7.002, 19.659], [9.524, 8.569, 19.576], [8.168, 8.718, 23.759], [3.576, 9.996, 16.424], [7.191, 0.095, 18.023], [8.334, 9.99, 16.131], [1.429, 0.086, 10.756], [2.033, 0.008, 18.026], [6.099, 2.919, 15.012], [0.419, 5.19, 18.166], [2.627, 0.868, 12.449], [0.803, 1.939, 16.327], [6.75, 4.437, 13.59], [5.608, 4.844, 16.774], [1.739, 8.805, 20.03], [10.2, 10.458, 15.046], [1.238, 7.51, 11.812], [1.108, 8.197, 14.64], [9.873, 0.013, 18.005], [10.179, 7.076, 14.374], [6.983, 3.341, 18.051], [4.584, 10.489, 18.184], [9.626, 0.51, 12.84], [3.125, 2.817, 11.945]]}, "structure_after_r2SCAN": {"cell_angstrom": [10.5, 10.5, 29.0], "elements": "O Si Si Si O O O Si O O O Si Si O Si O Si Si Si O Si O O Si O O O Si Si O O O O O Si O O Si O O Si O O O O Si O O Si O O O O Si O Si O O O Si Si O O Si O O O O O O O O Hf O O Hf O O O O Hf O O Hf Hf O Hf O O O Hf O Hf O O O O O Hf O Hf O O O Hf O O Hf O O Hf Hf O O Hf O O O O Hf Hf O O O O Hf O Hf O O Hf O O O Hf O O O Hf O Hf O O Hf O Y O O O Ga Y O Y Y O O Y Ga O O O O Y O", "tags": "11100011111001000110111001011001110001011000001100101011000001110010000121212211121221122211111221212111221211112122221122111122221211222222112111111111111111111111", "positions_angstrom": [[3.903, 5.463, 12.09], [4.239, 3.948, 11.448], [6.446, 7.312, 9.155], [1.159, 3.825, 5.979], [6.919, 7.622, 5.995], [6.469, 1.469, 6.216], [10.34, 4.216, 9.977], [9.194, 3.528, 10.946], [5.33, 0.842, 13.249], [7.561, 0.712, 14.601], [5.443, 8.272, 9.955], [8.874, 3.632, 6.305], [10.361, 4.846, 8.48], [5.201, 0.795, 15.95], [3.841, 4.795, 5.783], [1.033, 4.197, 7.566], [7.846, 0.888, 6.894], [8.068, 1.269, 9.907], [4.048, 9.09, 10.013], [4.77, 3.497, 5.384], [8.316, 6.386, 11.372], [9.533, 0.559, 10.144], [4.539, 10.232, 11.164], [8.081, 8.376, 6.879], [1.217, 0.791, 8.216], [8.553, 4.795, 11.764], [1.856, 8.238, 7.397], [6.094, 1.354, 14.694], [0.462, 0.018, 9.435], [8.982, 2.022, 6.598], [10.392, 9.069, 8.849], [5.089, 7.608, 13.412], [7.546, 8.145, 14.804], [9.639, 7.216, 11.196], [2.26, 1.358, 7.113], [3.602, 4.779, 7.382], [3.718, 9.927, 8.607], [1.089, 0.86, 14.864], [2.317, 4.683, 5.191], [8.162, 2.868, 9.862], [4.082, 6.281, 13.525], [7.567, 8.204, 8.438], [1.594, 2.268, 5.965], [10.159, 4.002, 5.353], [4.715, 6.122, 5.462], [6.066, 3.047, 6.267], [7.401, 6.686, 12.713], [7.026, 0.783, 11.038], [0.318, 7.854, 7.872], [0.245, 6.421, 8.646], [2.827, 8.204, 10.483], [8.157, 9.908, 6.338], [4.85, 5.325, 14.579], [4.162, 3.597, 8.325], [9.454, 2.418, 12.035], [6.669, 7.951, 13.469], [7.372, 3.883, 5.743], [3.384, 2.216, 7.926], [7.768, 0.681, 8.479], [3.17, 9.232, 7.23], [5.41, 7.195, 6.471], [4.012, 4.08, 9.827], [7.246, 6.336, 10.148], [5.965, 0.021, 11.974], [5.585, 6.609, 7.986], [2.811, 0.039, 6.337], [5.768, 3.637, 11.775], [9.612, 7.793, 6.752], [8.996, 4.578, 7.627], [4.389, 8.449, 6.539], [5.712, 3.369, 7.839], [6.814, 9.25, 12.484], [4.34, 10.184, 23.119], [9.555, 4.933, 18.966], [5.812, 10.185, 21.734], [0.695, 8.494, 17.868], [3.047, 8.442, 23.492], [8.332, 6.684, 21.54], [4.569, 6.277, 18.164], [4.433, 1.443, 19.702], [5.795, 1.49, 18.162], [8.336, 3.184, 21.541], [1.279, 9.141, 12.869], [4.34, 3.185, 23.122], [6.924, 4.938, 22.026], [2.592, 6.895, 13.693], [9.194, 6.408, 15.404], [5.807, 6.686, 21.732], [0.241, 1.434, 23.542], [0.24, 8.436, 23.545], [3.153, 3.098, 19.368], [4.519, 3.178, 17.886], [5.669, 8.062, 18.123], [1.919, 8.539, 16.113], [10.329, 5.077, 16.206], [3.087, 10.186, 21.534], [5.488, 8.434, 23.547], [1.425, 6.554, 18.135], [9.592, 3.184, 23.122], [4.856, 8.311, 16.302], [1.674, 4.939, 22.02], [7.197, 6.733, 17.752], [1.022, 1.575, 13.415], [1.916, 1.391, 19.844], [1.677, 1.437, 22.019], [0.556, 6.688, 21.729], [7.115, 1.408, 19.842], [6.927, 1.435, 22.027], [7.119, 8.453, 19.828], [9.588, 1.736, 19.213], [3.369, 10.158, 19.529], [0.732, 1.403, 18.106], [5.812, 3.186, 21.735], [7.572, 5.251, 15.303], [1.676, 8.437, 22.018], [0.561, 10.187, 21.729], [0.239, 4.936, 23.545], [5.485, 4.936, 23.548], [2.457, 4.91, 19.965], [8.258, 3.297, 19.372], [9.59, 6.686, 23.122], [8.338, 10.179, 21.542], [1.477, 3.341, 18.173], [9.694, 7.895, 16.639], [4.354, 8.331, 19.68], [8.518, 10.144, 19.329], [3.085, 3.187, 21.538], [9.595, 10.183, 23.121], [8.298, 4.938, 23.496], [8.301, 1.437, 23.497], [8.344, 6.648, 19.382], [3.045, 4.941, 23.491], [2.651, 0.295, 14.764], [7.169, 4.96, 19.958], [6.926, 8.436, 22.025], [3.08, 6.695, 21.536], [0.56, 3.188, 21.73], [3.048, 1.438, 23.491], [4.337, 6.687, 23.12], [5.489, 1.435, 23.548], [3.049, 6.734, 19.392], [9.615, 8.262, 19.313], [8.298, 8.435, 23.498], [3.667, 9.835, 16.283], [7.316, -0.255, 17.76], [8.533, 9.802, 15.912], [1.311, 0.171, 10.797], [2.198, -0.18, 17.817], [6.103, 2.939, 14.88], [0.565, 4.924, 17.808], [2.848, 0.832, 12.417], [0.828, 1.739, 16.162], [6.786, 4.39, 13.44], [5.86, 4.755, 16.631], [1.855, 8.542, 19.766], [10.369, 10.258, 14.754], [1.295, 7.321, 11.737], [1.304, 8.12, 14.452], [10.015, -0.262, 17.807], [10.404, 7.009, 13.957], [7.143, 3.05, 17.755], [4.769, 10.112, 18.059], [10.072, 0.351, 12.441], [3.247, 2.804, 11.962]]}, "run_times": ["melt and quench of 2 cells with the learned potential PET-MAD, 64 runs (164 atoms): 2,831 to 5,038 s each on 4 vCPUs (AMD EPYC, Intel Xeon).", "r²SCAN relaxation, 128 runs (164 atoms): 103 to 878 s each on 16 vCPUs (AMD EPYC, Intel Xeon).", "HSE06 single point, 4 runs (164 atoms): 434 to 702 s each on 16 vCPUs (AMD EPYC, Intel Xeon)."]}